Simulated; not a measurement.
{"formula": "Cs3SrPu2Cl9", "space_group": "P-3m1", "property": "Bader charges", "method": {"name": "r²SCAN+U (U = 1 eV on Pu), with Bader's analysis of the density", "program": "our DFT code", "known_error": "In our tests on over 100 crystals, our DFT code's and VASP's mean charges of an element differed by 0.01 e in the median, and by about 0.3 e at most, in perchlorates, where our DFT code's match a calculation with all the electrons."}, "notes": ["A Bader charge is not an oxidation state: in a salt it's usually smaller, and in an alloy it also counts how the atoms share the space.", "Our own script averages the atoms' charges, and gives any maximum of the density on a bond between two like atoms of a non-metal or metalloid to those atoms.", "The values leave out spin–orbit coupling.", "The remaining notes are on the crystal's structure and ground state.", "In our tests, r²SCAN+U put plutonium's dihalides, Pu₂Cl₅ and Pu₂Br₅ 40 to 110 meV per atom below mixtures of the metal and the trihalide. That is doubtful, since a study of the phase diagram of Pu and PuCl₃ found no lower chloride (Los Alamos report LADC-5728).", "The ground state's two gaps alone don't show whether spin–orbit coupling has inverted the bands.", "With spin–orbit coupling a gap in r²SCAN+U is usually too narrow, unless the bands are inverted, so it needn't be nearer the real one than the gap without.", "r²SCAN+U can choose the wrong magnetic order, or give one to a crystal that really has none."], "caution": "The crystal's structure or ground state is in some doubt; see the notes after the results.", "values": {"mean_charges_e": {"Cs": 0.9, "Sr": 1.61, "Pu": 1.57, "Cl": -0.83}, "mean_basin_volumes_Å3": {"Cs": 43.9, "Sr": 18.1, "Pu": 23.5, "Cl": 37.7}}, "structure": {"cell": {"a": 8.025, "c": 9.771}, "sites": [["Cs", "1a", 0, 0, 0], ["Cs", "2d", "1/3", "2/3", 0.3283], ["Sr", "1b", 0, 0, 0.5], ["Pu", "2d", "1/3", "2/3", 0.8336], ["Cl", "3e", 0.5, 0, 0], ["Cl", "6i", 0.1658, 0.8342, 0.6689]], "relaxed_in": "r²SCAN+U (U = 1 eV on Pu)", "starting_structure": "a calculated one from the Alexandria database"}, "ground_state": {"method": "r²SCAN+U", "program": "our DFT code", "energy_above_hull_meV_per_atom": 14, "magnetic_order": "ferromagnetic", "kind_of_order_is_decided_in_this_method": false}, "notes_on_the_results": {"notes": ["The remaining notes are on the crystal's structure and ground state.", "The lowest calculated mixture of competing phases rests on the fitted energy of Pu, with which that metal's compounds can be off by 1 eV for each of its atoms. Alloys and other metal-rich compounds of Pu are left out in r²SCAN+U, and one of them might lower the mixture.", "The ground state's moments on plutonium are the spins alone, without the orbital moments that spin–orbit coupling brings. The real moments on plutonium, and their order, may be quite different, or they may vanish.", "The magnetic order is undecided, since the lowest states are too close to rank with confidence.", "The gap depends on the order: in r²SCAN+U and on the same k-points, another state, with opposed spins and no net moment, has a gap that is 0.09 eV wider."]}, "run_times": {"this_property": ["Our DFT code, r²SCAN+U single point with Bader charges (15 atoms, 100 k-points, spin-polarised): 46 s on 16 vCPUs (Intel Xeon)."]}}